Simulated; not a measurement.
{"series": "Metals' own adatoms at a close-packed step of metals' fcc (100) faces", "what_changes": "the metal", "about": "These values are gathered from the members' own records, and the series may have further members that aren't given here. A pair of members is compared in the methods that have both. The methods disagree on it if two put it in opposite orders, each by more than any stated margin, and it's otherwise too close to tell if one is within that margin. Signs are counted likewise. A percentage is null where the mean size is within the margin. Agreement between methods doesn't show that they're right.", "quantities": [{"quantity": "barrier for hopping along the step's foot, in eV", "methods_and_checks": ["Plane-wave PAW in the DFT code. Sites and paths were searched on a learned potential that was corrected to each member's first method, and were converged in every semilocal one, while any hybrid's values are single points. The steps lie only four to six rows apart, and wider terraces weren't tried. That, the slab's thinness and its k-mesh can each move a small value by a large part of itself. A barrier for hopping is the highest saddle on the lowest route that was found from the adatom's lowest site to a copy of it, less that site's energy. Against 5 measured barriers along steps, r²SCAN+rVV10's median error is 35% (0.27 eV), and against 10 measured Ehrlich–Schwoebel barriers it is 0.15 eV (120% of their mean size), with 0.68 eV the worst. PBEsol's are 39% and 136%, and RPBE's 30% and 98%. Always guessing the median measured value would err by 18% and 0.05 eV (44%), so both miss our marks. It was noticed afterwards that one measured descent probably counts from a trap at the step's brink. Counted so, r²SCAN+rVV10's median error falls to 0.10 eV (85%), which still misses. Real steps have kinks, at which descent can be easier."], "members": [{"member": "Al(100)", "r²SCAN+rVV10": 0.316, "PBEsol": 0.275, "RPBE": 0.259}, {"member": "fcc Co(100)", "RPBE": 0.347, "r²SCAN+rVV10": 0.347}, {"member": "Ni(100)", "RPBE": 0.404, "r²SCAN+rVV10": 0.515}, {"member": "Cu(100)", "r²SCAN+rVV10": 0.391, "PBEsol": 0.389, "RPBE": 0.313}, {"member": "Rh(100)", "note": "Its own record lists a doubt.", "PBEsol": 0.806, "r²SCAN+rVV10": 0.764, "RPBE": 0.691}, {"member": "Pd(100)", "note": "Its own record lists a doubt.", "PBEsol": 0.515, "r²SCAN+rVV10": 0.494, "RPBE": 0.41}, {"member": "Ag(100)", "r²SCAN+rVV10": 0.316, "PBEsol": 0.332, "RPBE": 0.22}, {"member": "Ir(100)", "r²SCAN+rVV10": 1.104, "PBEsol": 1.114, "RPBE": 0.99}, {"member": "Pt(100)", "note": "Its own record lists a doubt.", "r²SCAN+rVV10": 0.721, "PBEsol": 0.759, "RPBE": 0.632}, {"member": "Au(100)", "r²SCAN+rVV10": 0.442, "PBEsol": 0.477, "RPBE": 0.332}], "agreement": {"margin": 0.02, "RPBE against r²SCAN+rVV10": {"on_each_member's_sign": {"agree": 10, "disagree": 0}, "on_each_pair's_order": {"agree": 40, "disagree": 1, "too_close_to_tell": 4}, "mean_difference": -0.0812, "mean_absolute_difference_as_percent_of_the_mean_size": 15.0, "mean_absolute_difference_in_changes_between_members_as_percent_of_their_mean_size": 13.2}, "PBEsol against r²SCAN+rVV10": {"on_each_member's_sign": {"agree": 8, "disagree": 0}, "on_each_pair's_order": {"agree": 27, "disagree": 0, "too_close_to_tell": 1}, "mean_difference": 0.0149, "mean_absolute_difference_as_percent_of_the_mean_size": 4.5, "mean_absolute_difference_in_changes_between_members_as_percent_of_their_mean_size": 9.8}}}, {"quantity": "Ehrlich–Schwoebel barrier, by a hop, in eV", "methods_and_checks": ["Plane-wave PAW in the DFT code. Sites and paths were searched on a learned potential that was corrected to each member's first method, and were converged in every semilocal one, while any hybrid's values are single points. The steps lie only four to six rows apart, and wider terraces weren't tried. That, the slab's thinness and its k-mesh can each move a small value by a large part of itself. An Ehrlich–Schwoebel barrier is the descent's saddle less that of the terrace's hop. Against 5 measured barriers along steps, r²SCAN+rVV10's median error is 35% (0.27 eV), and against 10 measured Ehrlich–Schwoebel barriers it is 0.15 eV (120% of their mean size), with 0.68 eV the worst. PBEsol's are 39% and 136%, and RPBE's 30% and 98%. Always guessing the median measured value would err by 18% and 0.05 eV (44%), so both miss our marks. It was noticed afterwards that one measured descent probably counts from a trap at the step's brink. Counted so, r²SCAN+rVV10's median error falls to 0.10 eV (85%), which still misses. Real steps have kinks, at which descent can be easier."], "members": [{"member": "Al(100)", "r²SCAN+rVV10": 0.203, "PBEsol": 0.216, "RPBE": 0.141}, {"member": "fcc Co(100)", "RPBE": 0.412, "r²SCAN+rVV10": 0.289}, {"member": "Ni(100)", "RPBE": 0.268, "r²SCAN+rVV10": 0.57}, {"member": "Cu(100)", "r²SCAN+rVV10": 0.343, "PBEsol": 0.324, "RPBE": 0.222}, {"member": "Rh(100)", "note": "Its own record lists a doubt.", "PBEsol": 0.468, "r²SCAN+rVV10": 0.501, "RPBE": 0.348}, {"member": "Pd(100)", "note": "Its own record lists a doubt.", "PBEsol": 0.314, "r²SCAN+rVV10": 0.382, "RPBE": 0.219}, {"member": "Ag(100)", "r²SCAN+rVV10": 0.267, "PBEsol": 0.223, "RPBE": 0.109}, {"member": "Ir(100)", "r²SCAN+rVV10": 0.33, "PBEsol": 0.328, "RPBE": 0.225}, {"member": "Pt(100)", "note": "Its own record lists a doubt.", "r²SCAN+rVV10": 0.113, "PBEsol": 0.072, "RPBE": -0.01}, {"member": "Au(100)", "r²SCAN+rVV10": 0.128, "PBEsol": 0.083, "RPBE": 0.002}], "agreement": {"margin": 0.02, "RPBE against r²SCAN+rVV10": {"on_each_member's_sign": {"agree": 8, "disagree": 0, "too_close_to_tell": 2}, "on_each_pair's_order": {"agree": 34, "disagree": 7, "too_close_to_tell": 4}, "mean_difference": -0.119, "mean_absolute_difference_as_percent_of_the_mean_size": 45.9, "mean_absolute_difference_in_changes_between_members_as_percent_of_their_mean_size": 62.1}, "PBEsol against r²SCAN+rVV10": {"on_each_member's_sign": {"agree": 8, "disagree": 0}, "on_each_pair's_order": {"agree": 23, "disagree": 0, "too_close_to_tell": 5}, "mean_difference": -0.0299, "mean_absolute_difference_as_percent_of_the_mean_size": 11.7, "mean_absolute_difference_in_changes_between_members_as_percent_of_their_mean_size": 19.4}}}, {"quantity": "Ehrlich–Schwoebel barrier, by exchange, in eV", "methods_and_checks": ["Plane-wave PAW in the DFT code. Sites and paths were searched on a learned potential that was corrected to each member's first method, and were converged in every semilocal one, while any hybrid's values are single points. The steps lie only four to six rows apart, and wider terraces weren't tried. That, the slab's thinness and its k-mesh can each move a small value by a large part of itself. An Ehrlich–Schwoebel barrier is the descent's saddle less that of the terrace's hop. Against 5 measured barriers along steps, r²SCAN+rVV10's median error is 35% (0.27 eV), and against 10 measured Ehrlich–Schwoebel barriers it is 0.15 eV (120% of their mean size), with 0.68 eV the worst. PBEsol's are 39% and 136%, and RPBE's 30% and 98%. Always guessing the median measured value would err by 18% and 0.05 eV (44%), so both miss our marks. It was noticed afterwards that one measured descent probably counts from a trap at the step's brink. Counted so, r²SCAN+rVV10's median error falls to 0.10 eV (85%), which still misses. Real steps have kinks, at which descent can be easier."], "members": [{"member": "Al(100)", "r²SCAN+rVV10": -0.195, "PBEsol": -0.24, "RPBE": -0.2}, {"member": "fcc Co(100)", "RPBE": 0.126, "r²SCAN+rVV10": 0.123}, {"member": "Ni(100)", "RPBE": 0.113, "r²SCAN+rVV10": 0.242}, {"member": "Cu(100)", "r²SCAN+rVV10": 0.052, "PBEsol": 0.054, "RPBE": 0.09}, {"member": "Rh(100)", "note": "Its own record lists a doubt.", "PBEsol": 0.183, "r²SCAN+rVV10": 0.172, "RPBE": 0.167}, {"member": "Pd(100)", "note": "Its own record lists a doubt.", "PBEsol": 0.111, "r²SCAN+rVV10": 0.107, "RPBE": 0.142}, {"member": "Ag(100)", "r²SCAN+rVV10": 0.06, "PBEsol": 0.091, "RPBE": 0.12}, {"member": "Ir(100)", "r²SCAN+rVV10": 0.02, "PBEsol": 0.079, "RPBE": 0.072}, {"member": "Pt(100)", "note": "Its own record lists a doubt.", "r²SCAN+rVV10": -0.193, "PBEsol": -0.183, "RPBE": -0.087}, {"member": "Au(100)", "r²SCAN+rVV10": -0.154, "PBEsol": -0.118, "RPBE": -0.028}], "agreement": {"margin": 0.02, "RPBE against r²SCAN+rVV10": {"on_each_member's_sign": {"agree": 9, "disagree": 0, "too_close_to_tell": 1}, "on_each_pair's_order": {"agree": 36, "disagree": 2, "too_close_to_tell": 7}, "mean_difference": 0.0281, "mean_absolute_difference_as_percent_of_the_mean_size": 42.4, "mean_absolute_difference_in_changes_between_members_as_percent_of_their_mean_size": 43.6}, "PBEsol against r²SCAN+rVV10": {"on_each_member's_sign": {"agree": 7, "disagree": 0, "too_close_to_tell": 1}, "on_each_pair's_order": {"agree": 23, "disagree": 1, "too_close_to_tell": 4}, "mean_difference": 0.0135, "mean_absolute_difference_as_percent_of_the_mean_size": 20.8, "mean_absolute_difference_in_changes_between_members_as_percent_of_their_mean_size": 20.7}}}, {"quantity": "energy at the step's foot, from the terrace, in eV", "methods_and_checks": ["Plane-wave PAW in the DFT code. Sites and paths were searched on a learned potential that was corrected to each member's first method, and were converged in every semilocal one, while any hybrid's values are single points. The steps lie only four to six rows apart, and wider terraces weren't tried. That, the slab's thinness and its k-mesh can each move a small value by a large part of itself. It is negative where the step's foot binds the adatom more strongly than the terrace does. It wasn't checked against measurements."], "members": [{"member": "Al(100)", "r²SCAN+rVV10": -0.321, "PBEsol": -0.319, "RPBE": -0.24}, {"member": "fcc Co(100)", "RPBE": -0.285, "r²SCAN+rVV10": -0.616}, {"member": "Ni(100)", "RPBE": -0.352, "r²SCAN+rVV10": -0.385}, {"member": "Cu(100)", "r²SCAN+rVV10": -0.466, "PBEsol": -0.446, "RPBE": -0.321}, {"member": "Rh(100)", "note": "Its own record lists a doubt.", "PBEsol": -0.486, "r²SCAN+rVV10": -0.401, "RPBE": -0.336}, {"member": "Pd(100)", "note": "Its own record lists a doubt.", "PBEsol": -0.347, "r²SCAN+rVV10": -0.368, "RPBE": -0.245}, {"member": "Ag(100)", "r²SCAN+rVV10": -0.319, "PBEsol": -0.303, "RPBE": -0.166}, {"member": "Ir(100)", "r²SCAN+rVV10": -0.426, "PBEsol": -0.482, "RPBE": -0.299}, {"member": "Pt(100)", "note": "Its own record lists a doubt.", "r²SCAN+rVV10": -0.17, "PBEsol": -0.191, "RPBE": -0.058}, {"member": "Au(100)", "r²SCAN+rVV10": -0.195, "PBEsol": -0.184, "RPBE": -0.054}], "agreement": {"margin": 0.02, "RPBE against r²SCAN+rVV10": {"on_each_member's_sign": {"agree": 10, "disagree": 0}, "on_each_pair's_order": {"agree": 32, "disagree": 6, "too_close_to_tell": 7}, "mean_difference": 0.131, "mean_absolute_difference_as_percent_of_the_mean_size": 35.8, "mean_absolute_difference_in_changes_between_members_as_percent_of_their_mean_size": 55.3}, "PBEsol against r²SCAN+rVV10": {"on_each_member's_sign": {"agree": 8, "disagree": 0}, "on_each_pair's_order": {"agree": 23, "disagree": 2, "too_close_to_tell": 3}, "mean_difference": -0.0115, "mean_absolute_difference_as_percent_of_the_mean_size": 8.7, "mean_absolute_difference_in_changes_between_members_as_percent_of_their_mean_size": 35.3}}}, {"quantity": "adsorption energy at the step's foot, in eV", "methods_and_checks": ["Plane-wave PAW in the DFT code. Sites and paths were searched on a learned potential that was corrected to each member's first method, and were converged in every semilocal one, while any hybrid's values are single points. The steps lie only four to six rows apart, and wider terraces weren't tried. That, the slab's thinness and its k-mesh can each move a small value by a large part of itself. An adsorption energy is from the clean slab and the free atom, and is negative where the atom binds. Against 26 measured adsorption energies of metal atoms, nearly all on metals, r²SCAN+rVV10's median error is 26% (0.53 eV; always guessing the measured median gives 15%), and it binds too strongly in 21. That misses our mark of 10%."], "members": [{"member": "Al(100)", "r²SCAN+rVV10": -3.482, "PBEsol": -3.533, "RPBE": -2.924}, {"member": "fcc Co(100)", "RPBE": -4.015, "r²SCAN+rVV10": -4.561}, {"member": "Ni(100)", "RPBE": -3.874, "r²SCAN+rVV10": -4.54}, {"member": "Cu(100)", "r²SCAN+rVV10": -3.867, "PBEsol": -3.801, "RPBE": -2.821}, {"member": "Rh(100)", "note": "Its own record lists a doubt.", "PBEsol": -6.296, "r²SCAN+rVV10": -5.45, "RPBE": -4.719}, {"member": "Pd(100)", "note": "Its own record lists a doubt.", "PBEsol": -4.095, "r²SCAN+rVV10": -4.105, "RPBE": -2.839}, {"member": "Ag(100)", "r²SCAN+rVV10": -2.916, "PBEsol": -2.834, "RPBE": -1.818}, {"member": "Ir(100)", "r²SCAN+rVV10": -7.192, "PBEsol": -7.922, "RPBE": -6.19}, {"member": "Pt(100)", "note": "Its own record lists a doubt.", "r²SCAN+rVV10": -5.746, "PBEsol": -6.018, "RPBE": -4.551}, {"member": "Au(100)", "r²SCAN+rVV10": -3.611, "PBEsol": -3.524, "RPBE": -2.337}], "agreement": {"margin": 0.02, "all methods": {"on_each_member's_sign": {"agree": 10, "disagree": 0}, "on_each_pair's_order": {"agree": 40, "disagree": 4, "too_close_to_tell": 1}}, "RPBE against r²SCAN+rVV10": {"on_each_member's_sign": {"agree": 10, "disagree": 0}, "on_each_pair's_order": {"agree": 40, "disagree": 4, "too_close_to_tell": 1}, "mean_difference": 0.938, "mean_absolute_difference_as_percent_of_the_mean_size": 20.6, "mean_absolute_difference_in_changes_between_members_as_percent_of_their_mean_size": 23.2}, "PBEsol against r²SCAN+rVV10": {"on_each_member's_sign": {"agree": 8, "disagree": 0}, "on_each_pair's_order": {"agree": 26, "disagree": 1, "too_close_to_tell": 1}, "mean_difference": -0.207, "mean_absolute_difference_as_percent_of_the_mean_size": 5.9, "mean_absolute_difference_in_changes_between_members_as_percent_of_their_mean_size": 24.8}}}]}